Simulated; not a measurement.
{"formula": "Sc5SbTe5", "space_group": "C2/m", "property": "Mössbauer parameters", "of": {"nucleus": "121Sb"}, "method": {"name": "r²SCAN+rVV10", "program": "dft", "known_error": "In our tests its isomer shifts missed 16 measured ones by 0.5 mm/s on average, and its quadrupole couplings missed 83 measured ones of various elements, three of them Sb's, by 10% in the median."}, "notes": ["The parameters are for atoms at rest. Velocities are for the γ ray of 37.13 keV. The coupling is eQVzz, for the ground level's tabulated quadrupole moment Q of −543 mb (Stone, IAEA, INDC(NDS)-0833, 2021).", "The isomer shift is against InSb, from the density at the nucleus by a straight line that is fitted to the measured shifts of 16 sites. In our tests that line put InSb itself at +0.47 mm/s, and not at zero. How well it ranks similar crystals hasn't been tested.", "Spin–orbit coupling is left out, which can move the gradients at and beside Sb and Te. In our tests it moved some heavy elements' by next to nothing, and Bi's in Bi₂Se₃ by over half."], "values": {"sites": {"Sb": {"isomer_shift_mm_per_s": 1.57, "quadrupole_coupling_mm_per_s": -1.34, "Vzz_1e21_V_per_m2": 3.05, "asymmetry": 0.1, "Vzz_axis": "along b (towards a neighbouring Sc)"}}}, "structure": {"cell": {"a": 13.011, "b": 5.853, "c": 8.223, "beta": 108.33}, "sites": [["Sc", "2a", 0, 0, 0], ["Sc", "4i", 0.3366, 0, 0.1689], ["Sc", "4i", 0.3376, 0, 0.6685], ["Sb", "2b", 0, 0.5, 0], ["Te", "2d", 0, 0.5, 0.5], ["Te", "4i", 0.1654, 0, 0.3364], ["Te", "4i", 0.1667, 0, 0.8306]], "relaxed_in": "r²SCAN+rVV10", "starting_structure": "a calculated one from the Alexandria database"}, "ground_state": {"method": "r²SCAN+rVV10", "program": "dft", "energy_above_hull_meV_per_atom": 25, "magnetic_order": "none"}, "notes_on_the_results": {"notes": ["By Löwdin's projections, Sb's valence shell holds 1.59 s and 4.13 p electrons, of which the p orbital along the axis of Vzz holds 1.37 electrons, and the two across it 1.38 each on average. These counts move charge from anions to cations, so they compare only between sites with like neighbours, and to about 0.03 electron. In our tests an imbalance of under 0.2 electron followed the gradient poorly. In a few test crystals an s electron was worth about −19 mm/s of shift, and a p electron +1."]}, "run_times": {"this_property": ["r²SCAN+rVV10 single point with electric field gradients, 2 runs (11 atoms): 16 s (288 k-points) and 32 s (648 k-points) on 16 vCPUs (AMD EPYC).", "r²SCAN+rVV10 single point (11 atoms, 288 k-points): 21 s on 16 vCPUs (AMD EPYC).", "Together these used 18 vCPU-minutes."]}}